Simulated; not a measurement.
{"series": "The ions of Ta(NEtMe)ₙ, in the gas", "what_changes": "the number of NEtMe ligands, n", "about": "These values are gathered from the members' own records, and the series may have further members that aren't given here. A pair of members is compared in the methods that have both. The methods disagree on it if two put it in opposite orders, each by more than any stated margin, and it's otherwise too close to tell if one is within that margin. Signs are counted likewise. A percentage is null where the mean size is within the margin. Agreement between methods doesn't show that they're right.", "quantities": [{"quantity": "the vertical ionisation energy, in eV", "methods_and_checks": ["Single points in PySCF, in a triple-zeta basis with diffuse functions (quadruple zeta for CCSD(T)), on ωB97X-D3(BJ) structures, with a shared spin–orbit shift and, unless the value is vertical, zero-point energy. A member may never have been made. The check that follows covers only the members that are marked as within it. On 24 measured vertical ionisation energies of transition metals' compounds (d⁰ and d¹⁰ halides and oxides, metallocenes and two carbonyls), ωB97M-V is off by a mean of 0.22 eV (2.3%), which passes the limit of 5% that was set beforehand, as do its trends."], "members": [{"member": "Ta(NEtMe)", "note": "The lowest state of Ta(NEtMe)⁺ at the neutral's structure differs from the neutral's by more than one electron's orbital, so a spectrum's first strong band may be another's. In the reference determinant of B2GP-PLYP-D3(BJ), Ta(NEtMe) is a mixture of spins (⟨S²⟩ is 2.19, against 2.00 for a pure triplet), which makes B2GP-PLYP-D3(BJ) less sure.", "ωB97M-V": 6.68, "PBE0-D3(BJ)": 6.37, "r²SCAN-D4": 6.39, "B2GP-PLYP-D3(BJ)": 6.5, "CCSD(T)": 6.64}, {"member": "Ta(NEtMe)2", "ωB97M-V": 5.82, "PBE0-D3(BJ)": 5.52, "r²SCAN-D4": 5.47, "B2GP-PLYP-D3(BJ)": 5.65}, {"member": "Ta(NEtMe)3", "ωB97M-V": 5.06, "PBE0-D3(BJ)": 4.83, "r²SCAN-D4": 4.76, "B2GP-PLYP-D3(BJ)": 4.92}], "agreement": {"margin": 0.05, "all methods": {"on_each_member's_sign": {"agree": 3, "disagree": 0}, "on_each_pair's_order": {"agree": 3, "disagree": 0}}, "PBE0-D3(BJ) against ωB97M-V": {"on_each_member's_sign": {"agree": 3, "disagree": 0}, "on_each_pair's_order": {"agree": 3, "disagree": 0}, "mean_difference": -0.28, "mean_absolute_difference_as_percent_of_the_mean_size": 4.8, "mean_absolute_difference_in_changes_between_members_as_percent_of_their_mean_size": 4.9}, "r²SCAN-D4 against ωB97M-V": {"on_each_member's_sign": {"agree": 3, "disagree": 0}, "on_each_pair's_order": {"agree": 3, "disagree": 0}, "mean_difference": -0.313, "mean_absolute_difference_as_percent_of_the_mean_size": 5.4, "mean_absolute_difference_in_changes_between_members_as_percent_of_their_mean_size": 3.7}, "B2GP-PLYP-D3(BJ) against ωB97M-V": {"on_each_member's_sign": {"agree": 3, "disagree": 0}, "on_each_pair's_order": {"agree": 3, "disagree": 0}, "mean_difference": -0.163, "mean_absolute_difference_as_percent_of_the_mean_size": 2.8, "mean_absolute_difference_in_changes_between_members_as_percent_of_their_mean_size": 2.5}}}, {"quantity": "the adiabatic ionisation energy, in eV", "methods_and_checks": ["Single points in PySCF, in a triple-zeta basis with diffuse functions (quadruple zeta for CCSD(T)), on ωB97X-D3(BJ) structures, with a shared spin–orbit shift and, unless the value is vertical, zero-point energy. A member may never have been made. Each ion has the lowest form that any start reached. Other isomers weren't searched for, and may lie lower. The check that follows covers only the members that are marked as within it. On 23 measured adiabatic ionisation energies of transition metals' compounds (small oxides, carbonyls, Cp compounds and three monofluorides), ωB97M-V is off by a mean of 0.22 eV (2.9%), which passes the limit of 5% that was set beforehand, as do its trends."], "members": [{"member": "Ta(NEtMe)", "note": "Ta(NEtMe)⁺ has 1 new Ta–C contact at a bonding distance (2.58 Å) and 1 new Ta–H contact at a bonding distance (2.28 Å). So this value isn't comparable with an intact ion's. In the reference determinant of B2GP-PLYP-D3(BJ), Ta(NEtMe) is a mixture of spins (⟨S²⟩ is 2.19, against 2.00 for a pure triplet), which makes B2GP-PLYP-D3(BJ) less sure. The doublet of Ta(NEtMe)⁺ lies too close to its quartet to be sure of its spin.", "ωB97M-V": 6.56, "PBE0-D3(BJ)": 6.23, "r²SCAN-D4": 6.25, "B2GP-PLYP-D3(BJ)": 6.39, "CCSD(T)": 6.54}, {"member": "Ta(NEtMe)2", "note": "Ta(NEtMe)2⁺ has 2 new Ta–C contacts at a bonding distance (2.67 Å). So this value isn't comparable with an intact ion's. The singlet of Ta(NEtMe)2⁺ lies too close to its triplet to be sure of its spin.", "ωB97M-V": 5.57, "PBE0-D3(BJ)": 5.33, "r²SCAN-D4": 5.33, "B2GP-PLYP-D3(BJ)": 5.47}, {"member": "Ta(NEtMe)3", "ωB97M-V": 4.83, "PBE0-D3(BJ)": 4.62, "r²SCAN-D4": 4.57, "B2GP-PLYP-D3(BJ)": 4.69}], "agreement": {"margin": 0.05, "all methods": {"on_each_member's_sign": {"agree": 3, "disagree": 0}, "on_each_pair's_order": {"agree": 3, "disagree": 0}}, "PBE0-D3(BJ) against ωB97M-V": {"on_each_member's_sign": {"agree": 3, "disagree": 0}, "on_each_pair's_order": {"agree": 3, "disagree": 0}, "mean_difference": -0.26, "mean_absolute_difference_as_percent_of_the_mean_size": 4.6, "mean_absolute_difference_in_changes_between_members_as_percent_of_their_mean_size": 6.9}, "r²SCAN-D4 against ωB97M-V": {"on_each_member's_sign": {"agree": 3, "disagree": 0}, "on_each_pair's_order": {"agree": 3, "disagree": 0}, "mean_difference": -0.27, "mean_absolute_difference_as_percent_of_the_mean_size": 4.8, "mean_absolute_difference_in_changes_between_members_as_percent_of_their_mean_size": 4.0}, "B2GP-PLYP-D3(BJ) against ωB97M-V": {"on_each_member's_sign": {"agree": 3, "disagree": 0}, "on_each_pair's_order": {"agree": 3, "disagree": 0}, "mean_difference": -0.137, "mean_absolute_difference_as_percent_of_the_mean_size": 2.4, "mean_absolute_difference_in_changes_between_members_as_percent_of_their_mean_size": 4.0}}}, {"quantity": "the adiabatic electron affinity, in eV", "methods_and_checks": ["Single points in PySCF, in a triple-zeta basis with diffuse functions (quadruple zeta for CCSD(T)), on ωB97X-D3(BJ) structures, with a shared spin–orbit shift and, unless the value is vertical, zero-point energy. A member may never have been made. Each ion has the lowest form that any start reached. Other isomers weren't searched for, and may lie lower. The check that follows covers only the members that are marked as within it. On 36 measured adiabatic electron affinities of transition metals' compounds (mostly oxides and carbonyls, with only two halides), ωB97M-V is off by a mean of 0.20 eV (9.8%), which passes the limit of 12% that was set beforehand, as do its trends."], "members": [{"member": "Ta(NEtMe)", "note": "In the reference determinant of B2GP-PLYP-D3(BJ), Ta(NEtMe) is a mixture of spins (⟨S²⟩ is 2.19, against 2.00 for a pure triplet), which makes B2GP-PLYP-D3(BJ) less sure.", "ωB97M-V": 0.17, "PBE0-D3(BJ)": 0.27, "r²SCAN-D4": 0.22, "B2GP-PLYP-D3(BJ)": 0.09, "CCSD(T)": 0.28}, {"member": "Ta(NEtMe)2", "note": "The methods disagree on the spin of Ta(NEtMe)2⁻: the singlet is lower in r²SCAN-D4, by up to 0.02 eV. The relaxed Ta(NEtMe)2⁻ is taken as the triplet in every method. In the reference determinant of B2GP-PLYP-D3(BJ), Ta(NEtMe)2⁻ is a mixture of spins (⟨S²⟩ is 2.36, against 2.00 for a pure triplet), which makes B2GP-PLYP-D3(BJ) less sure.", "ωB97M-V": 0.08, "PBE0-D3(BJ)": 0.09, "r²SCAN-D4": 0.03, "B2GP-PLYP-D3(BJ)": -0.11}, {"member": "Ta(NEtMe)3", "note": "In ωB97M-V the anion lies above the neutral and a free electron, so it's at best metastable. In the reference determinant of B2GP-PLYP-D3(BJ), Ta(NEtMe)3⁻ is a mixture of spins (⟨S²⟩ is 1.49, against 0.75 for a pure doublet), which makes B2GP-PLYP-D3(BJ) less sure. In B2GP-PLYP-D3(BJ), Ta(NEtMe)3⁻ slid away from the electronic state that it started in.", "ωB97M-V": -0.11, "PBE0-D3(BJ)": 0.0, "r²SCAN-D4": 0.02, "B2GP-PLYP-D3(BJ)": -0.41}], "agreement": {"margin": 0.05, "all methods": {"on_each_member's_sign": {"agree": 1, "disagree": 1, "too_close_to_tell": 1}, "on_each_pair's_order": {"agree": 2, "disagree": 0, "too_close_to_tell": 1}}, "PBE0-D3(BJ) against ωB97M-V": {"on_each_member's_sign": {"agree": 2, "disagree": 0, "too_close_to_tell": 1}, "on_each_pair's_order": {"agree": 3, "disagree": 0}, "mean_difference": 0.0733, "mean_absolute_difference_as_percent_of_the_mean_size": 61.1, "mean_absolute_difference_in_changes_between_members_as_percent_of_their_mean_size": 35.7}, "r²SCAN-D4 against ωB97M-V": {"on_each_member's_sign": {"agree": 1, "disagree": 0, "too_close_to_tell": 2}, "on_each_pair's_order": {"agree": 2, "disagree": 0, "too_close_to_tell": 1}, "mean_difference": 0.0433, "mean_absolute_difference_as_percent_of_the_mean_size": 63.9, "mean_absolute_difference_in_changes_between_members_as_percent_of_their_mean_size": 64.3}, "B2GP-PLYP-D3(BJ) against ωB97M-V": {"on_each_member's_sign": {"agree": 2, "disagree": 1}, "on_each_pair's_order": {"agree": 3, "disagree": 0}, "mean_difference": -0.19, "mean_absolute_difference_as_percent_of_the_mean_size": 158.3, "mean_absolute_difference_in_changes_between_members_as_percent_of_their_mean_size": 78.6}}}, {"quantity": "the peak of the total cross section for ionisation by electrons, in Å²", "methods_and_checks": ["The binary-encounter-Bethe (BEB) model, on PySCF's Hartree–Fock orbitals with its threshold moved to DFT's ionisation energy, or on G₀W₀'s levels from ωB97X-D3(BJ). Both have core potentials beyond Ne. On 1 measured peak cross section of a transition metal's compound, BEB on Hartree–Fock's levels is off by 0.30 Å² (2.0%), but that is too few to judge."], "members": [{"member": "Ta(NEtMe)", "note": "In the reference determinant of B2GP-PLYP-D3(BJ), Ta(NEtMe) is a mixture of spins (⟨S²⟩ is 2.19, against 2.00 for a pure triplet), which makes B2GP-PLYP-D3(BJ) less sure.", "BEB on Hartree–Fock's levels": 16.6, "BEB on G₀W₀'s levels": 19.2}, {"member": "Ta(NEtMe)2", "BEB on Hartree–Fock's levels": 26.4, "BEB on G₀W₀'s levels": 31.0}, {"member": "Ta(NEtMe)3", "BEB on Hartree–Fock's levels": 37.4, "BEB on G₀W₀'s levels": 43.0}], "agreement": {"BEB on G₀W₀'s levels against BEB on Hartree–Fock's levels": {"on_each_member's_sign": {"agree": 3, "disagree": 0}, "on_each_pair's_order": {"agree": 3, "disagree": 0}, "mean_difference": 4.27, "mean_absolute_difference_as_percent_of_the_mean_size": 15.9, "mean_absolute_difference_in_changes_between_members_as_percent_of_their_mean_size": 14.4}}}, {"quantity": "the mean static electronic polarisability, in Å³", "methods_and_checks": ["ωB97M-V without its VV10 term, in PySCF, with all electrons in x2c-TZVPPall and diffuse functions. The polarisability is the electronic part alone, from the dipole in small static fields. The check that follows covers only the members that are marked as within it. On 16 measured polarisabilities (of hydrides, halides, three metallocenes and OsO4), ωB97M-V is off by a mean of 0.31 Å³ (3.6%), which passes the limit of 6% that was set beforehand, as do its trends."], "members": [{"member": "Ta(NEtMe)", "note": "In the reference determinant of B2GP-PLYP-D3(BJ), Ta(NEtMe) is a mixture of spins (⟨S²⟩ is 2.19, against 2.00 for a pure triplet), which makes B2GP-PLYP-D3(BJ) less sure.", "ωB97M-V": 19.2}, {"member": "Ta(NEtMe)2", "ωB97M-V": 24.5}, {"member": "Ta(NEtMe)3", "ωB97M-V": 30.1}]}]}